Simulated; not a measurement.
{"formula": "Zn2SnSiAs4", "space_group": "I-4", "property": "surface energy and band edges", "of": {"face": "(1 0 1)", "terminations": ["Zn, with As at 0.66 Å beneath it as cut", "As, with Zn at 0.50 Å beneath it as cut"]}, "method": {"name": "r²SCAN on a slab, with HSE06 for the band edges that are marked so", "program": "dft", "known_error": "In our tests on ten faces, ionisation energies were on average 0.4 eV off in HSE06 and 0.8 in r²SCAN, and up to 1.1 and 1.7 too low (MgO), and seven faces' affinities 0.3 and 0.4 eV off on average, and up to 0.9 and 1.2; the surface energy is untested."}, "notes": ["The band edges given are the crystal's own.", "The surface stress is rough: in our test on one face of a metal, it went from 0.8 to 1.9 N/m with the mesh and the thickness.", "The cut breaks 8.2 Zn–As (2.45 to 2.48 Å) and 2.7 Sn–As (2.61 Å) bonds per nm², for the two new faces together.", "The slab's two sides differ, so its energy and stress are their means, and any pair of numbers is in the order of the terminations.", "The slab is bare and stoichiometric. A learned potential (PET-OMat) chose its cut and starting positions, from which r²SCAN relaxed it, with its middle held. A reconstruction may have been missed.", "The values leave out spin–orbit coupling."], "caution": "Some of these results are doubtful; see the notes after them.", "values": {"mean_surface_energy_J_per_m2": 0.86, "ionisation_energy_eV": [5.01, 5.06], "electron_affinity_eV": [4.04, 4.08], "ionisation_energy_hse06_eV": [5.22, 5.04], "electron_affinity_hse06_eV": [3.85, 3.67], "work_function_eV": [4.95, 5.0], "mean_tensile_surface_stress_averaged_over_directions_N_per_m": 1.1, "outer_atoms_move_out_from_slab_middle_A": [{"Zn": -0.96}, {"As": -0.04}]}, "structure": {"cell": {"a": 5.733, "c": 11.356}, "sites": [["Zn", "2a", 0, 0, 0], ["Zn", "2c", 0, 0.5, 0.25], ["Sn", "2b", 0, 0, 0.5], ["Si", "2d", 0, 0.5, 0.75], ["As", "8g", 0.2297, 0.2454, 0.8672]], "relaxed_in": "r²SCAN", "starting_structure": "a calculated one from the Open Quantum Materials Database", "slab": {"atoms": 32, "thickness_A": 20.5, "surface_cell": {"a": 5.73, "b": 6.98, "gamma": 114.3}}}, "ground_state": {"method": "r²SCAN", "program": "dft", "energy_above_hull_meV_per_atom": 7, "magnetic_order": "none"}, "notes_on_the_results": {"notes": ["Relaxing moves Zn atoms by up to 1.1 Å, so the values are of a face that has rearranged, and may no longer end as it was cut.", "The slab has no gap, because its faces have states of their own or charge passes between them. Moments or a larger reconstruction could open a gap and lower the energy.", "HSE06 was run on a mesh that is coarse for a slab with no gap, so its band edges are less sure.", "Another cut of this face gives 0.83 J/m², as the mean of its two sides.", "The remaining notes are on the crystal's structure and ground state.", "At its size, the gap in r²SCAN is typically 20 to 40% too narrow, by our tests, and can be under half the real one."]}, "run_times": {"this_property": ["The learned potential PET-OMat, first guess at the structure, which DFT may not use (8 atoms): 9 s on 4 vCPUs (AMD EPYC).", "The learned potential PET-OMat, screening and relaxations of candidate slabs, 3 runs (at most 128 atoms): from 51 s (1 face) to 6.3 min (14 faces) on 16 vCPUs, summing to 8.6 min.", "r²SCAN single point, 31 runs: from 13 s (24 atoms, 12 k-points, cell with vacuum) to 5.2 min (64 atoms, 48 k-points, cell with vacuum) on 16 vCPUs (AMD EPYC), summing to 39 min.", "r²SCAN single point, 3 runs: from 20 s (8 atoms, 225 k-points) to 37 s (24 atoms, 9 k-points, cell with vacuum) on 4 vCPUs (AMD EPYC), summing to 78 s.", "r²SCAN relaxation in a fixed cell, 12 runs (cell with vacuum): from 40 s (24 atoms, 16 k-points, 5 steps) to 6.7 min (64 atoms, 24 k-points, 9 steps) on 16 vCPUs (AMD EPYC), summing to 22 min.", "r²SCAN single point with band energies, 3 runs (cell with vacuum): from 90 s (40 atoms, 25 k-points, bands at 20 k-points) to 2.9 min (64 atoms, 15 k-points, bands at 22 k-points) on 16 vCPUs (AMD EPYC), summing to 7.2 min.", "r²SCAN single point with band energies, 2 runs (8 atoms, bands at 1 k-point): 7 s (75 k-points) and 9 s (5×5×5 k-mesh) on 4 vCPUs (AMD EPYC).", "HSE06 single point with band energies (8 atoms, 75 k-points, bands at 3 k-points): 29 s on 16 vCPUs (AMD EPYC).", "HSE06 single point, 5 runs (cell with vacuum): from 6.1 min (24 atoms, 9 k-points) to 67 min (48 atoms, 6 k-points) on 16 vCPUs (AMD EPYC), summing to 3.0 h.", "Together these used 69 vCPU-hours.", "These runs were for 6 cuts of its faces together."]}}